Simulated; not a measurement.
{"formula": "CsH2PO4", "space_group": "P2_1/m", "property": "relaxed structure and ground state", "method": {"name": "BLYP", "program": "dft", "in_general": "The crystal is relaxed with density functional theory in a plane-wave PAW code, using BLYP, a GGA functional, with spin. DFT starts from a learned potential's guess (PET-MAD or PET-OMat) where that lies near the starting structure, and from the starting structure too where the guess goes far. A few collinear magnetic orders are tried wherever a moment survives, and the relaxation keeps the starting symmetry unless such an order lowers it. All this is at 0 K, for perfectly ordered crystals, without zero-point energy, spin–orbit coupling, a Hubbard U or long-range dispersion forces.", "caveats": ["In the real crystal, the H of each of the shortest hydrogen bonds lies in one of two places at random. Here it lies midway between them."]}, "structure": {"cell": {"a": 5.038, "b": 6.598, "c": 8.275, "beta": 109.5}, "sites": [["Cs", "2e", 0.4405, 0.25, 0.7301], ["H", "2a", 0, 0, 0], ["H", "2e", 0.6869, 0.25, 0.3375], ["P", "2e", 0.0379, 0.25, 0.2258], ["O", "2e", 0.3541, 0.25, 0.3163], ["O", "2e", 0.8985, 0.25, 0.3748], ["O", "4f", 0.0759, 0.555, 0.8827]], "relaxed_in": "BLYP", "starting_structure": "a calculated one from the Materials Project", "before_relaxation": {"space_group": "P2_1/m", "cell": {"a": 4.949, "b": 6.589, "c": 8.039, "beta": 107.82}, "sites": [["Cs", "2e", 0.4494, 0.25, 0.7318], ["H", "2a", 0, 0, 0], ["H", "2e", 0.6723, 0.25, 0.345], ["P", "2e", 0.0316, 0.25, 0.2298], ["O", "2e", 0.3501, 0.25, 0.318], ["O", "2e", 0.8885, 0.25, 0.3828], ["O", "4f", 0.0796, 0.5555, 0.8802]]}}, "values": {"volume_Å3_per_atom": 16.21, "density_g_per_cm3": 2.94, "formation_energy_eV_per_atom": -1.798, "band_gap_eV": 4.9, "least_direct_gap_eV": 4.99, "magnetic_order": "none"}, "measured": ["Measured at an unlisted temperature, in space group P2_1: a = 4.883 Å, b = 6.372 Å, c = 7.906 Å and β = 107.73° (Itoh et al., Journal of the Physical Society of Japan 52, 2626, 1983; COD 1535907). That crystal had deuterium in place of hydrogen. The relaxed volume is 10.7% larger. The relaxed crystal is more symmetric than the measured one: its cell's shape differs by strains of up to 1.9%, and its atoms are displaced by up to 0.21 Å."], "notes_on_the_results": {"notes": ["Relaxed CsH₂PO₄: space group P2_1/m, 16 atoms in the primitive cell, 16.21 Å³ per atom, 2.94 g/cm³", "Neighbours: Cs has 12 O at 3.25 to 3.68 Å [1 more O at 4.30 Å]. H1 has 2 O at 1.21 Å (180° apart). H2 has 1 O at 1.01 Å, and faces 1 O at 1.63 Å (O–H···O 169°). P has 4 O (1 at 1.52, 2 at 1.56 and 1 at 1.61 Å). O1 has 1 P at 1.52 Å and 3 Cs (1 at 3.30 and 2 at 3.52 Å). O2 has 1 H at 1.01 Å, 1 P at 1.61 Å and 3 Cs (1 at 3.28 and 2 at 3.68 Å). O3 has 1 H at 1.21 Å, 1 P at 1.56 Å and 3 Cs (1 at 3.25, 1 at 3.56 and 1 at 3.63 Å). The shortest Cs–P distance is 3.98 Å.", "Formation energy: −1.798 eV per atom, from bcc Cs (space group Im-3m), H₂ molecules, black P (space group Cmce; measured enthalpies start from red P or else from white P, which lies higher) and O₂ molecules.", "Magnetism: no moments survive from a start with parallel spins.", "Band gap (BLYP): 4.90 eV, indirect, from the zone-boundary point k = (0.5, 0, 0) to Γ. The least direct gap is 4.99 eV, at Γ. Here k is in the reciprocal axes of the conventional cell."]}, "run_times": {"this_calculation": ["The learned potential PET-MAD, first guess at the structure, which DFT may not use (16 atoms): 13 s on 4 vCPUs (Intel Xeon).", "BLYP single point, 2 runs (16 atoms): 7 s (40 k-points, spin-polarised) and 8 s (144 k-points) on 4 vCPUs (AMD EPYC).", "BLYP relaxation (16 atoms, 40 k-points, 9 steps): 11 s on 4 vCPUs (AMD EPYC).", "BLYP single point with band energies (16 atoms, 36 k-points, bands at 99 k-points): 5 s on 16 vCPUs (AMD EPYC).", "BLYP single point with band energies, 2 runs (16 atoms, 36 k-points): 4 s (bands at 10 k-points) and 5 s (bands at 20 k-points) on 4 vCPUs (AMD EPYC).", "Together these used 4.5 vCPU-minutes."]}}